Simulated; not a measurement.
{"material": "amorphous SiO₂/largely crystalline HfO₂ with an oxide layer of 75% Nb and 25% Lu", "family": "dipole layers between amorphous silica and largely crystalline hafnia", "design": {"dopant": "Lu", "codopant": "Nb", "share": 75}, "added_cations_1e14_per_cm2": {"Lu": 1.81, "Nb": 5.44}, "method": "Learned potentials made this structure. NEP89 quenched the two films, and PET-MAD relaxed them, and then, with every mass set to 25 u, melted the middle of the stack at 5000 K, held it at 3200 K for 4.5 ps, cooled it to 1400 K in 9 ps and then to 100 K, and relaxed it. r²SCAN at 500 eV (PAW, Γ point, dipole correction) then relaxed it for up to 12 steps, towards 0.12 eV/Å. Atoms tagged 0 stayed where the potentials put them, and those tagged 2 moved as one body. The undoped stacks' and crystalline oxides' values were calculated beforehand in the DFT code, with the same PAW files. A threshold shift is the vacuum step of a blank, which is the same stack with a layer of HfO₂, less this stack's.", "check_against_measurements": "This method missed its check: for six elements, differences between mean shifts were 0.32 V off, where 0.25 was allowed and predicting no change gives 0.44. That supports a large change's direction, and not its size. The other quantities are unchecked. No measured shift was compared for Lu. No measured shift was compared for Nb.", "limits": "There is no silicon channel, gate metal or fixed charge, and the layer was put at the interface by hand. The potentials have no explicit long-range electrostatics. PET-MAD's energies favour large dipoles more than r²SCAN's do, so it probably exaggerates differences between layers. The slab's free faces can set its gap. The melt's height is fixed by an assumed volume for each oxide, which the added thickness mostly repeats.", "note": "This is one small glass. Its step scatters from glass to glass by 0.6 to 1.2 V, depending on the layer, so only the mean of many is a prediction. A state's shares are as the DFT code divides it among the atoms, and another division would give other shares.", "zero_of_the_shifts": "The blank only adds HfO₂ to HfO₂, which should shift nothing, yet its vacuum step lies 0.26 ± 0.05 V from that of the stack with no layer, for an unknown cause. So the zero of these shifts is unsure by about that much, and those from the blank were mostly more negative than the measured ones. This layer's mean shift is negative from the blank and positive from the stack with no layer, so the calculation doesn't show which way it moves a threshold.", "threshold_shift_of_all_cells_V": {"mean": -0.07, "standard_error": 0.066, "cells": 128, "mean_from_the_stack_with_no_layer": 0.194}, "r2SCAN": {"vacuum_step_hafnia_less_silica_eV": -3.039, "slab_gap_eV": 1.861, "highest_filled_state_shares": {"O": 0.93, "Si": 0.03, "Hf": 0.0, "Nb": 0.0, "Lu": 0.04}, "lowest_empty_state_shares": {"O": 0.33, "Si": 0.0, "Hf": 0.06, "Nb": 0.61, "Lu": 0.0}, "threshold_shift_V": 1.656, "largest_force_left_eV_per_angstrom": 0.098, "dopants": {"Lu": {"effective_coordination_number": 4.54, "oxygen_bond_angstrom": 2.155, "share_of_its_oxygens_on_Si": 0.5, "share_of_its_oxygens_on_Hf": 0.3}, "Nb": {"effective_coordination_number": 4.26, "oxygen_bond_angstrom": 1.894, "share_of_its_oxygens_on_Si": 0.27, "share_of_its_oxygens_on_Hf": 0.58}}, "Si_O_Si_bridges": 43, "oxygens_on_one_Si": 11, "O_O_bonds": 0}, "structure_from_the_learned_potentials": {"cell_angstrom": [10.5, 10.5, 30.0], "elements": "O O O O O O O O Si O Si O O O Si O Si O O Si O Si O O Si Si Si O O O Si O O O Si O Si O O O Si O O O O O O O O Si Si Si Si O Si O O O O Si O O Si O Si O Si O O O Si Si Hf O O Hf Hf O O O O Hf O O O O O Hf O Hf O O O O Hf O O Hf O Hf O Hf O O O O O O Hf O O O O Hf Hf Hf O Hf O O Hf O O O Hf O Hf O O O Hf Hf O O Hf O Hf O O O Hf O Hf O O Nb O O O Nb O Nb Nb Lu O O Nb O O O Nb O Lu O O O O O O O", "tags": "00101010110110110010100000011110010101010110100010100010111100111010101121212222121221211112112121121212221122221211212211212212212211211112121111111111111111111111111111", "positions_angstrom": [[5.346, 7.885, 5.682], [6.791, 5.822, 6.083], [8.485, 9.829, 10.317], [0.037, 2.566, 6.898], [6.438, 6.345, 12.69], [3.437, 4.273, 8.317], [7.071, 8.923, 12.421], [1.665, 0.792, 5.93], [3.872, 9.086, 11.258], [10.067, 3.156, 11.661], [1.586, 2.216, 6.692], [7.442, 4.953, 10.251], [1.407, 0.124, 13.905], [2.336, 8.826, 7.428], [8.302, 0.812, 9.602], [1.553, 3.117, 10.019], [7.77, 0.373, 6.53], [4.191, 5.452, 6.058], [10.017, 5.236, 9.771], [1.474, 7.513, 7.905], [7.417, 1.788, 10.562], [8.383, 5.905, 6.352], [7.542, 0.557, 8.126], [5.347, 9.317, 7.878], [9.937, 8.491, 6.142], [5.214, 8.133, 8.993], [2.143, 9.734, 6.067], [0.74, 7.804, 17.082], [5.825, 10.3, 16.961], [3.867, 8.272, 9.863], [0.29, 2.22, 10.609], [5.153, 6.782, 8.078], [8.458, 3.424, 8.217], [1.34, 5.574, 11.723], [2.932, 2.97, 9.132], [4.701, 10.474, 11.029], [5.375, 6.476, 6.48], [1.597, 5.892, 19.032], [8.534, 5.994, 7.977], [2.391, 9.419, 11.764], [9.028, 3.075, 6.719], [8.091, 1.772, 13.204], [1.529, 7.054, 9.439], [8.937, 9.77, 6.231], [2.481, 6.154, 15.985], [9.098, 7.178, 5.605], [3.725, 9.862, 5.626], [1.899, 6.135, 7.125], [9.781, 1.511, 9.496], [8.52, 4.809, 9.087], [7.676, 5.646, 11.806], [2.922, 4.879, 6.886], [5.168, 9.394, 6.25], [10.449, 7.977, 7.596], [7.68, 8.572, 10.933], [0.84, 8.941, 5.363], [6.429, 8.295, 9.96], [0.804, 0.88, 11.362], [0.052, 7.533, 11.465], [1.776, 7.655, 15.882], [6.382, 10.398, 5.817], [2.355, 1.893, 8.078], [1.871, 0.328, 12.397], [4.089, 2.381, 10.079], [7.16, 2.401, 12.074], [8.192, 1.866, 6.022], [4.382, 1.525, 11.435], [2.261, 3.598, 6.094], [8.256, 7.084, 11.065], [8.988, 4.465, 5.867], [0.55, 6.276, 10.438], [5.988, 7.863, 12.997], [3.922, 2.398, 24.212], [8.084, 8.528, 16.18], [2.633, 4.152, 24.582], [5.478, 7.544, 19.386], [1.257, 4.15, 23.112], [0.134, 9.401, 22.816], [7.914, 5.894, 22.622], [7.909, 9.396, 22.621], [4.004, 0.676, 20.814], [3.919, 9.398, 24.213], [4.344, 2.314, 19.035], [5.388, 5.9, 22.814], [5.073, 7.649, 24.633], [6.73, 3.964, 20.855], [2.66, 9.399, 22.63], [5.474, 4.205, 19.208], [1.506, 4.168, 20.996], [9.764, 2.405, 16.689], [9.322, 0.665, 20.623], [7.878, 7.647, 24.574], [0.623, 0.912, 17.155], [9.611, 5.896, 18.949], [1.256, 7.652, 23.114], [5.376, 7.5, 17.276], [2.628, 0.649, 24.584], [2.888, 9.351, 20.552], [1.533, 7.624, 20.92], [3.924, 5.898, 24.21], [0.379, 2.57, 15.06], [6.508, 4.15, 23.107], [4.05, 7.626, 20.834], [10.319, 7.651, 24.637], [5.075, 4.149, 24.635], [2.63, 7.652, 24.585], [1.466, 9.436, 19.125], [9.354, 7.758, 20.55], [9.167, 9.398, 24.205], [2.664, 5.902, 22.629], [0.137, 2.401, 22.816], [5.383, 9.401, 22.817], [4.309, 5.853, 19.081], [9.169, 2.4, 24.206], [8.237, 5.944, 20.483], [8.235, 9.404, 20.563], [5.07, 0.65, 24.637], [0.393, 0.668, 19.226], [7.877, 0.652, 24.57], [10.317, 0.65, 24.634], [0.293, 4.242, 19.325], [7.453, 4.028, 12.419], [7.88, 4.152, 24.583], [6.818, 7.695, 20.986], [6.5, 0.651, 23.105], [7.911, 2.408, 22.622], [5.442, 0.59, 19.326], [0.14, 5.902, 22.821], [10.322, 4.148, 24.636], [1.552, 0.704, 20.98], [1.254, 0.65, 23.112], [9.169, 5.898, 24.208], [0.461, 4.1, 17.201], [9.261, 4.115, 20.703], [6.503, 7.65, 23.104], [3.964, 4.033, 20.761], [2.895, 5.892, 20.562], [4.324, 9.372, 19.035], [6.74, 0.649, 20.922], [2.662, 2.397, 22.63], [0.386, 7.574, 19.057], [5.385, 2.401, 22.816], [8.13, 2.388, 20.42], [8.236, 1.01, 16.564], [8.25, 3.436, 15.75], [7.932, 9.788, 17.319], [3.106, 1.425, 12.443], [0.743, 4.924, 14.182], [5.528, 1.982, 15.319], [4.943, 8.793, 16.168], [4.523, 8.137, 12.386], [6.657, 2.579, 16.458], [2.973, 2.377, 20.533], [1.955, 1.182, 15.506], [9.4, 9.579, 18.614], [9.594, 2.477, 18.799], [1.653, 4.444, 15.733], [9.086, 5.726, 12.935], [5.713, 8.238, 14.587], [3.012, 8.815, 15.953], [0.311, 6.546, 13.029], [1.665, 2.433, 19.17], [9.328, 3.452, 13.526], [5.557, 2.224, 12.251], [6.887, 2.068, 18.717], [6.802, 5.906, 19.131], [6.888, 9.317, 19.009], [5.754, 4.001, 17.243], [1.039, 7.667, 14.419], [2.882, 3.144, 15.659]]}, "structure_after_r2SCAN": {"cell_angstrom": [10.5, 10.5, 30.0], "elements": "O O O O O O O O Si O Si O O O Si O Si O O Si O Si O O Si Si Si O O O Si O O O Si O Si O O O Si O O O O O O O O Si Si Si Si O Si O O O O Si O O Si O Si O Si O O O Si Si Hf O O Hf Hf O O O O Hf O O O O O Hf O Hf O O O O Hf O O Hf O Hf O Hf O O O O O O Hf O O O O Hf Hf Hf O Hf O O Hf O O O Hf O Hf O O O Hf Hf O O Hf O Hf O O O Hf O Hf O O Nb O O O Nb O Nb Nb Lu O O Nb O O O Nb O Lu O O O O O O O", "tags": "00101010110110110010100000011110010101010110100010100010111100111010101121212222121221211112112121121212221122221211212211212212212211211112121111111111111111111111111111", "positions_angstrom": [[5.346, 7.885, 5.682], [6.791, 5.822, 6.083], [8.459, 9.774, 10.336], [0.037, 2.566, 6.898], [6.417, 6.223, 12.671], [3.437, 4.273, 8.317], [7.055, 8.82, 12.463], [1.665, 0.792, 5.93], [3.872, 9.016, 11.255], [10.074, 3.023, 11.702], [1.586, 2.216, 6.692], [7.439, 4.904, 10.255], [1.327, -0.088, 13.832], [2.336, 8.826, 7.428], [8.28, 0.757, 9.606], [1.53, 3.086, 10.01], [7.77, 0.373, 6.53], [4.191, 5.452, 6.058], [10.006, 5.191, 9.796], [1.474, 7.513, 7.905], [7.364, 1.704, 10.568], [8.383, 5.905, 6.352], [7.542, 0.557, 8.126], [5.347, 9.317, 7.878], [9.937, 8.491, 6.142], [5.214, 8.133, 8.993], [2.143, 9.734, 6.067], [0.725, 7.348, 17.177], [5.813, 9.866, 17.084], [3.866, 8.22, 9.86], [0.292, 2.154, 10.584], [5.153, 6.782, 8.078], [8.458, 3.424, 8.217], [1.372, 5.418, 11.692], [2.932, 2.97, 9.132], [4.676, 10.417, 11.041], [5.375, 6.476, 6.48], [1.585, 5.389, 19.111], [8.534, 5.994, 7.977], [2.378, 9.306, 11.734], [9.028, 3.075, 6.719], [8.017, 1.63, 13.208], [1.504, 7.037, 9.448], [8.937, 9.77, 6.231], [2.442, 5.724, 16.077], [9.098, 7.178, 5.605], [3.725, 9.862, 5.626], [1.899, 6.135, 7.125], [9.746, 1.473, 9.495], [8.52, 4.809, 9.087], [7.679, 5.547, 11.804], [2.922, 4.879, 6.886], [5.168, 9.394, 6.25], [10.449, 7.977, 7.596], [7.672, 8.504, 10.958], [0.84, 8.941, 5.363], [6.416, 8.236, 9.991], [0.816, 0.78, 11.278], [0.08, 7.379, 11.569], [1.767, 7.228, 15.97], [6.382, 10.398, 5.817], [2.355, 1.893, 8.078], [1.831, 0.202, 12.344], [4.048, 2.351, 10.116], [7.101, 2.292, 12.078], [8.192, 1.866, 6.022], [4.328, 1.46, 11.449], [2.261, 3.598, 6.094], [8.263, 7.021, 11.111], [8.988, 4.465, 5.867], [0.577, 6.202, 10.447], [5.974, 7.737, 12.994], [3.925, 1.874, 24.287], [8.025, 8.035, 16.299], [2.636, 3.627, 24.657], [5.463, 7.034, 19.435], [1.259, 3.626, 23.187], [0.137, 8.876, 22.89], [7.917, 5.369, 22.696], [7.911, 8.871, 22.696], [3.998, 0.163, 20.916], [3.921, 8.874, 24.288], [4.327, 1.793, 19.135], [5.39, 5.375, 22.889], [5.075, 7.124, 24.708], [6.723, 3.444, 20.936], [2.663, 8.874, 22.704], [5.455, 3.695, 19.291], [1.499, 3.641, 21.064], [9.743, 1.982, 16.72], [9.324, 0.168, 20.689], [7.881, 7.123, 24.648], [0.608, 0.466, 17.177], [9.591, 5.396, 19.026], [1.258, 7.127, 23.189], [5.361, 7.037, 17.318], [2.63, 0.124, 24.659], [2.875, 8.848, 20.623], [1.526, 7.111, 21.005], [3.927, 5.374, 24.285], [0.347, 2.227, 15.105], [6.51, 3.626, 23.182], [4.041, 7.117, 20.899], [10.322, 7.127, 24.712], [5.077, 3.625, 24.71], [2.633, 7.127, 24.66], [1.447, 8.934, 19.212], [9.34, 7.257, 20.621], [9.17, 8.874, 24.28], [2.667, 5.378, 22.704], [0.139, 1.876, 22.891], [5.386, 8.876, 22.892], [4.293, 5.343, 19.15], [9.172, 1.875, 24.28], [8.224, 5.437, 20.547], [8.227, 8.906, 20.628], [5.073, 0.125, 24.712], [0.374, 0.169, 19.241], [7.88, 0.127, 24.645], [10.32, 0.125, 24.709], [0.279, 3.74, 19.376], [7.446, 3.906, 12.411], [7.883, 3.627, 24.658], [6.806, 7.179, 21.054], [6.503, 0.126, 23.18], [7.914, 1.883, 22.697], [5.435, 0.079, 19.425], [0.142, 5.377, 22.896], [10.324, 3.624, 24.711], [1.541, 0.206, 21.038], [1.256, 0.126, 23.187], [9.171, 5.373, 24.283], [0.442, 3.654, 17.262], [9.253, 3.608, 20.769], [6.506, 7.126, 23.179], [3.954, 3.525, 20.847], [2.888, 5.381, 20.63], [4.306, 8.871, 19.122], [6.737, 0.12, 21.019], [2.665, 1.872, 22.705], [0.375, 7.061, 19.134], [5.387, 1.876, 22.891], [8.134, 1.877, 20.484], [8.23, 0.547, 16.612], [8.198, 3.005, 15.875], [7.901, 9.334, 17.39], [3.055, 1.306, 12.466], [0.727, 4.605, 14.196], [5.537, 1.492, 15.317], [4.936, 8.372, 16.241], [4.519, 8.08, 12.406], [6.634, 2.047, 16.506], [2.952, 1.864, 20.601], [1.943, 0.817, 15.489], [9.377, 9.106, 18.683], [9.579, 1.987, 18.853], [1.599, 4.037, 15.744], [9.086, 5.564, 12.94], [5.706, 7.963, 14.626], [3.005, 8.38, 16.064], [0.348, 6.292, 13.052], [1.659, 1.926, 19.224], [9.282, 3.269, 13.543], [5.501, 2.142, 12.287], [6.892, 1.517, 18.816], [6.785, 5.386, 19.203], [6.876, 8.811, 19.089], [5.7, 3.418, 17.347], [1.062, 7.346, 14.513], [2.863, 2.768, 15.679]]}, "run_times": ["melt and quench of 2 cells with the learned potential PET-MAD, 64 runs (170 atoms): 2,197 to 5,024 s each on 4 vCPUs (AMD EPYC, Intel Xeon).", "r²SCAN relaxation, 128 runs (170 atoms): 110 to 1,292 s each on 16 vCPUs (AMD EPYC, Intel Xeon).", "HSE06 single point, 4 runs (170 atoms): 473 to 808 s each on 16 vCPUs (AMD EPYC, Intel Xeon)."]}